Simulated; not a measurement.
{"material": "amorphous Ga₂₅As₁₃Sb₇Se₅₅", "family": "selector and phase-change alloys", "design": {"base": "Se", "second": "Sb", "second_percent": 7, "third": "Ga", "third_percent": 25, "fourth": "As", "fourth_percent": 13}, "nominal_atomic_percent": {"As": 13.0, "Ga": 25.0, "Sb": 7.0, "Se": 55.0}, "method": "One cell of this glass, which learned potentials quenched from the melt and DFT then relaxed. One cell's values scatter about the glass's. The melts were cooled under a load, which was chosen to bring six trial glasses near their measured densities. So fast a quench leaves more disorder than a real glass has, and the composition may really crystallise or unmix. VASP then calculated the cells in r²SCAN+rVV10 at one k-point, without spin. A cell counts as relaxed if no force is over 0.15 eV/Å. A learned potential proposes how the ions follow a strain or a field, and directions in which it slides are pinned. That can leave one cell's modulus a fifth too high. The moduli are Voigt's averages, an upper bound. Neighbours are counted within 0.4 Å of the sum of their covalent radii but not across four-membered rings, and their means are over the atoms. The mean bond length averages each kind of bond's median. The formation energy is from the elements' crystals and molecules, whose runs had their own cutoff and k-meshes, with no correction. The electrons' responses are plain r²SCAN's. The spectrum is of independent electrons on a finer mesh, with the empty bands raised by HSE06's shift. Tauc's line is fitted where α is 100,000 to 400,000 per cm. The index is at 1550 nm, from that spectrum alone. The index leaves out the defects' absorption, below the Tauc gap or under 0.25 eV in r²SCAN. A nearly gapless cell's index can be a fifth from the others'.", "check_against_measurements": {"summary": "Against measurements on chalcogenide films and glasses, this method's mean error, and its root-mean-square error in a change, were: density 3% low and 4% (32 cases, and 1 with no value); Young's modulus 14% low and 20% (32 cases); index 7% high and 11% (18 cases); dielectric constant κ 4% high and 24% (8 cases, and 2 with no value); Tauc gap 22% low and 29% (27 cases). Over amorphous materials of all sorts, they were 1% high and 2% for 50 bond lengths, and 1% high and 13% for 53 coordination numbers. Between like materials the Tauc gap did no better than predicting no change. There were too few cases to judge dielectric constant κ. No formation energy or thermal conductivity was compared.", "properties": {"density": {"bar": "met", "least_change_taken_as_resolved": "10%"}, "Young's modulus": {"bar": "missed, with an error in a change of 20%, against a bar of 13% and 44% for predicting no change", "least_change_taken_as_resolved": "22%"}, "refractive index": {"bar": "missed, with an error in a change of 11%, against a bar of 3.5% and 22% for predicting no change", "least_change_taken_as_resolved": "13%"}, "mean bond length": {"bar": "missed, with an error in a change of 2.7% among films, against a bar of 2% and 22% for predicting no change", "least_change_taken_as_resolved": "4%"}, "mean coordination number": {"bar": "missed, with an error in a change of 13% (15% among films), against a bar of 10% and 69% for predicting no change", "least_change_taken_as_resolved": "17%"}}, "failed": {"Tauc gap, between like materials": "an error in a change of 29%, against a bar of 9% and 24% for predicting no change"}}, "atoms_in_the_cell": {"As": 13, "Ga": 24, "Sb": 7, "Se": 54}, "density_g_per_cm3": 4.807, "youngs_modulus_gpa": 26.133, "mean_coordination": 2.918, "mean_bond_length_angstrom": 2.478, "formation_energy_ev_per_atom": -0.374, "refractive_index": 2.847, "tauc_gap_ev": 1.478, "bulk_modulus_gpa": 22.611, "shear_modulus_gpa": 9.994, "hse06_gap_between_levels_at_gamma_ev": 0.552, "failures": ["It gave no response to a field. Its gap in r²SCAN is under 0.25 eV, which is too narrow for a finite field."], "structure_from_the_learned_potential": {"cubic_cell_side_angstrom": 13.868, "positions_angstrom": {"As": [[4.454, 8.88, 0.116], [10.086, 10.887, 3.623], [6.724, 11.33, 0.038], [12.563, 7.086, 7.891], [7.723, 10.58, 11.681], [13.481, 11.162, 2.674], [3.913, 10.437, 12.037], [4.68, 2.224, 3.751], [2.317, 7.784, 13.69], [2.271, 4.019, 8.83], [3.817, 8.909, 6.212], [8.034, 13.6, 8.403], [5.679, 10.644, 10.309]], "Ga": [[0.551, 11.446, 10.05], [13.654, 5.132, 4.758], [6.457, 4.047, 13.01], [0.922, 2.01, 6.198], [9.594, 4.992, 10.389], [1.886, 13.396, 4.408], [12.093, 4.638, 7.917], [3.036, 6.591, 11.698], [7.856, 10.859, 4.741], [2.626, 12.127, 7.755], [6.127, 7.33, 13.17], [0.879, 3.689, 12.818], [11.053, 12.675, 9.67], [12.875, 11.246, 12.702], [8.053, 3.203, 3.665], [12.091, 7.42, 2.392], [10.148, 9.873, 7.447], [9.204, 5.225, 0.585], [10.26, 12.82, 0.45], [7.847, 13.838, 2.71], [12.737, 12.576, 6.602], [1.885, 2.081, 1.455], [13.269, 0.669, 0.414], [10.173, 5.374, 4.358]], "Sb": [[4.683, 8.968, 3.573], [5.881, 0.772, 5.765], [8.095, 3.612, 7.308], [5.589, 2.307, 10.054], [2.175, 6.33, 2.134], [12.489, 6.595, 12.589], [5.64, 8.081, 9.55]], "Se": [[10.301, 13.198, 2.925], [5.45, 1.946, 12.694], [13.177, 5.31, 2.391], [4.711, 12.39, 13.231], [1.717, 11.102, 3.883], [8.07, 8.272, 12.223], [13.489, 0.323, 4.918], [5.278, 5.622, 11.537], [7.907, 13.449, 0.165], [7.826, 5.161, 5.071], [10.924, 6.952, 10.622], [5.535, 3.178, 6.953], [11.339, 0.171, 7.746], [8.959, 13.526, 10.535], [5.764, 13.657, 9.256], [3.019, 1.986, 9.758], [2.828, 0.431, 6.475], [11.04, 10.326, 9.547], [7.61, 5.4, 9.061], [6.824, 5.632, 1.018], [1.26, 5.109, 10.85], [1.426, 1.34, 12.963], [6.487, 2.151, 2.143], [11.108, 0.94, 13.406], [8.894, 3.833, 12.479], [13.843, 8.968, 1.83], [11.681, 3.895, 5.588], [4.489, 6.399, 3.428], [4.439, 11.209, 6.553], [12.414, 4.045, 13.033], [10.554, 7.236, 0.432], [0.442, 12.286, 0.61], [6.27, 12.364, 3.675], [8.428, 1.249, 5.015], [10.801, 10.653, 13.653], [7.202, 8.685, 3.912], [0.277, 9.611, 11.541], [3.367, 0.49, 2.598], [13.585, 2.058, 2.294], [2.747, 4.203, 0.632], [5.802, 7.883, 6.982], [2.712, 12.489, 10.082], [3.066, 8.082, 9.795], [0.156, 2.87, 8.357], [7.975, 10.993, 7.219], [10.034, 3.789, 2.396], [10.545, 7.667, 4.112], [10.761, 3.248, 9.304], [10.192, 7.438, 7.357], [1.795, 3.775, 4.935], [0.055, 7.191, 5.911], [12.974, 13.12, 11.073], [0.455, 11.003, 7.621], [11.606, 10.634, 5.518]]}}, "structure_relaxed_by_dft": {"cubic_cell_side_angstrom": 13.894, "positions_angstrom": {"As": [[4.607, 9.072, 0.341], [10.205, 10.834, 3.495], [6.417, 11.376, 13.851], [12.609, 7.017, 8.106], [7.639, 10.665, 11.734], [13.545, 11.234, 2.661], [3.909, 10.775, 11.423], [4.699, 2.188, 3.897], [2.443, 8.16, 13.703], [2.218, 4.124, 8.848], [3.836, 8.897, 6.074], [7.979, 13.653, 8.627], [5.911, 10.718, 9.94]], "Ga": [[0.37, 11.353, 10.0], [13.741, 5.128, 4.925], [6.433, 4.221, 13.137], [0.887, 1.963, 6.315], [9.641, 4.999, 10.503], [1.875, 13.445, 4.409], [12.116, 4.584, 8.056], [3.034, 6.853, 11.694], [7.939, 10.704, 4.572], [2.566, 12.065, 7.68], [6.252, 7.471, 13.395], [0.894, 3.73, 12.842], [11.044, 12.674, 9.635], [12.862, 11.26, 12.693], [8.139, 3.12, 3.772], [12.103, 7.424, 2.478], [10.204, 9.806, 7.369], [9.26, 5.208, 0.703], [10.186, 12.859, 0.376], [7.828, 13.763, 2.717], [12.664, 12.561, 6.544], [1.828, 2.13, 1.472], [13.287, 0.645, 0.334], [10.246, 5.354, 4.455]], "Sb": [[4.846, 8.856, 3.218], [5.925, 0.673, 5.85], [8.211, 3.538, 7.405], [5.599, 2.504, 10.22], [2.091, 6.469, 2.022], [12.557, 6.578, 12.707], [5.707, 8.071, 9.398]], "Se": [[10.322, 13.174, 2.862], [5.306, 2.177, 12.822], [13.217, 5.324, 2.565], [4.636, 12.6, 12.854], [1.795, 11.153, 3.798], [8.123, 8.381, 12.246], [13.505, 0.328, 4.957], [5.293, 5.89, 11.679], [7.818, 13.491, 0.215], [7.912, 5.075, 5.186], [10.999, 6.949, 10.729], [5.644, 3.085, 7.003], [11.267, 0.13, 7.701], [9.016, 13.55, 10.675], [5.755, 13.847, 9.527], [3.054, 2.12, 9.753], [2.82, 0.361, 6.539], [11.008, 10.328, 9.525], [7.707, 5.395, 9.09], [6.899, 5.691, 1.165], [1.272, 5.255, 10.93], [1.454, 1.373, 12.985], [6.489, 2.192, 2.271], [11.12, 0.92, 13.336], [8.834, 3.889, 12.583], [13.801, 9.012, 1.841], [11.746, 3.872, 5.71], [4.325, 6.329, 3.394], [4.509, 11.075, 6.762], [12.463, 4.051, 13.148], [10.594, 7.213, 0.488], [0.453, 12.281, 0.527], [6.267, 12.242, 3.675], [8.44, 1.098, 5.079], [10.734, 10.698, 13.541], [7.35, 8.558, 3.522], [0.201, 9.568, 11.526], [3.345, 0.545, 2.62], [13.539, 1.996, 2.257], [2.71, 4.273, 0.636], [5.768, 7.778, 6.768], [2.596, 12.461, 10.094], [3.111, 8.141, 9.62], [0.144, 2.84, 8.491], [8.041, 10.787, 6.995], [10.112, 3.753, 2.495], [10.494, 7.664, 4.126], [10.804, 3.205, 9.489], [10.261, 7.386, 7.455], [1.827, 3.704, 5.054], [0.147, 7.131, 6.151], [12.987, 13.138, 11.027], [0.401, 10.974, 7.579], [11.701, 10.58, 5.425]]}}, "run_times": ["melt and quench on a learned NEP in LAMMPS, and an anneal on PET-MAD-S 1.6, 6 runs (98 to 102 atoms): 1,111 to 1,185 s each on 4 vCPUs (AMD EPYC).", "r²SCAN+rVV10 relaxation in VASP, 6 runs (98 to 102 atoms): 462 to 1,043 s each on 16 vCPUs (AMD EPYC, Intel Xeon).", "r²SCAN response to a field in VASP, with no result: 143 s on 16 vCPUs (AMD EPYC).", "r²SCAN+rVV10 elastic constants in VASP, 6 runs (98 to 102 atoms): 813 to 1,466 s each on 16 vCPUs (AMD EPYC, Intel Xeon).", "HSE06 levels in VASP, 4 runs (98 to 102 atoms): 184 to 199 s each on 16 vCPUs (AMD EPYC).", "r²SCAN optical spectrum in VASP, 4 runs (98 to 102 atoms): 494 to 749 s each on 16 vCPUs (AMD EPYC).", "r²SCAN response to a field in VASP, 3 runs (98 to 102 atoms): 1,745 to 3,174 s each on 16 vCPUs (AMD EPYC).", "r²SCAN+rVV10 force constants in VASP, 3 runs (98 to 102 atoms): 468 to 591 s each on 16 vCPUs (AMD EPYC, Intel Xeon)."]}